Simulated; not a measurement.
{"formula": "RbInW2O8", "space_group": "P-3m1", "property": "spin–orbit splittings at the band edges", "method": {"name": "r²SCAN with spin–orbit coupling", "program": "dft", "known_error": "In our tests on 11 semiconductors with no atom heavier than tellurium, r²SCAN's split-off energies were typically 5% under the measured ones (in Carrier and Wei, arXiv:cond-mat/0403409), while its gaps are usually too narrow, and its spin splittings have had only one test against measurement (Sakano et al., arXiv:1205.3005)."}, "notes": ["The bands, and so the gap, were made self-consistent with spin–orbit coupling, with no atom moved.", "The crystal has an inversion, which with time reversal keeps every level twofold, so no band's spins are split.", "Coordinates of k are in the reciprocal axes of the conventional cell.", "The remaining notes are on the crystal's structure and ground state.", "A real form can lie above another if it is made at high pressure or temperature. DFT can also misrank two forms, as r²SCAN puts rutile above anatase, and hcp Co above bcc.", "In a wide-gap oxide of Ti, V, Nb, Ta, Mo or W, the gap in r²SCAN is typically 0 to 15% below the measured edge of absorption, by our tests."], "caution": "The crystal's structure or ground state is in some doubt; see the notes after the results.", "structure": {"cell": {"a": 5.875, "c": 7.584}, "sites": [["Rb", "1a", 0, 0, 0], ["In", "1b", 0, 0, 0.5], ["W", "2d", "1/3", "2/3", 0.2564], ["O", "2d", "1/3", "2/3", 0.0274], ["O", "6i", 0.1664, 0.8336, 0.3298]], "relaxed_in": "r²SCAN", "starting_structure": "a calculated one from the Materials Project"}, "values": {"r²SCAN_gap_without_the_coupling_eV": 5.24, "r²SCAN_gap_with_the_coupling_eV": 5.2, "valence_top_at": "M", "conduction_bottom_at": "near k = (0.37, 0, 0.42)", "valence_spin_splitting_meV": 0, "valence_spin_splitting_coefficient_α_eV_Å": 0, "conduction_spin_splitting_meV": 0, "conduction_spin_splitting_coefficient_α_eV_Å": 0}, "ground_state": {"method": "r²SCAN", "program": "dft", "energy_above_hull_meV_per_atom": 18, "magnetic_order": "none"}, "notes_on_the_results": {"notes": ["Without the coupling, neither edge is a threefold level that lies clear of the other bands, so no split-off energy is given.", "The remaining notes are on the crystal's structure and ground state.", "Another structure of this formula, one built by analogy with a form of RbGdW₂O₈, in space group C2/c, lies 17 meV per atom below the crystal."]}, "run_times": {"this_property": ["r²SCAN+SOC single point with band energies (12 atoms, 48 k-points, with a search for the band edges over many further k-points): 9 s on 16 vCPUs (AMD EPYC)."]}}